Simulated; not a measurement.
{"formula": "Ti5MoRh4", "space_group": "P4/mmm", "property": "electric field gradients and quadrupole couplings", "method": {"name": "r²SCAN", "program": "dft", "known_error": "In our tests on 74 crystals, 83 quadrupole couplings of various elements lay typically 10% from the measured ones, and within 25% four times in five, though small ones can be far off."}, "notes": ["The gradients are for atoms at rest. Vzz is the tensor's principal value of largest size. A coupling is the size of eQVzz/h, for the isotope's tabulated quadrupole moment Q (Stone, IAEA, INDC(NDS)-0833, 2021). A site's number counts its element's sites in the structure's order."], "caution": "Some of these results are doubtful; see the notes after them.", "values": {"sites": {"Ti1": {"Vzz_1e21_V_per_m2": 0.7, "asymmetry": 0.0, "Vzz_axis": "along c", "isotope": "49Ti", "quadrupole_coupling_size_MHz": 4.21, "highest_NQR_line_MHz": 0.901}, "Ti2": {"Vzz_1e21_V_per_m2": 0.8, "asymmetry": 0.0, "Vzz_axis": "along c", "isotope": "49Ti", "quadrupole_coupling_size_MHz": 4.77, "highest_NQR_line_MHz": 1.02}, "Ti3": {"Vzz_1e21_V_per_m2": 0.2, "asymmetry": 0.0, "Vzz_axis": "along c", "isotope": "49Ti", "quadrupole_coupling_size_MHz": 1.19, "highest_NQR_line_MHz": 0.254}, "Mo": {"Vzz_1e21_V_per_m2": 10.1, "asymmetry": 0.0, "isotope": "95Mo", "quadrupole_coupling_size_MHz": 5.37, "highest_NQR_line_MHz": 1.61}, "Rh1": {"Vzz_1e21_V_per_m2": -3.32, "asymmetry": 0.0}, "Rh2": {"Vzz_1e21_V_per_m2": -5.65, "asymmetry": 0.0}}}, "structure": {"cell": {"a": 3.13, "c": 15.234}, "sites": [["Ti", "1a", 0, 0, 0], ["Ti", "2g", 0, 0, 0.1988], ["Ti", "2g", 0, 0, 0.4016], ["Mo", "1d", 0.5, 0.5, 0.5], ["Rh", "2h", 0.5, 0.5, 0.0983], ["Rh", "2h", 0.5, 0.5, 0.2932]], "relaxed_in": "r²SCAN", "starting_structure": "a calculated one from the Alexandria database"}, "ground_state": {"method": "r²SCAN", "program": "dft", "energy_above_hull_meV_per_atom": 50, "magnetic_order": "none"}, "notes_on_the_results": {"notes": ["At Mo, Rh1 and Rh2, a coarser mesh of k-points may change the gradient by up to a quarter, or by 0.04 × 10²¹ V/m² where it is small."]}, "run_times": {"this_property": ["r²SCAN single point with electric field gradients (10 atoms, 2,646 k-points): 12 s on 16 vCPUs (AMD EPYC).", "r²SCAN single point with electric field gradients (10 atoms, 1,200 k-points): 26 s on 4 vCPUs (AMD EPYC).", "Together these used 4.9 vCPU-minutes."]}}